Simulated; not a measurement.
{"material": "amorphous SiO₂/largely crystalline HfO₂ with an oxide layer of 75% Ga and 25% Al", "family": "dipole layers between amorphous silica and largely crystalline hafnia", "design": {"dopant": "Al", "codopant": "Ga", "share": 75}, "added_cations_1e14_per_cm2": {"Al": 1.81, "Ga": 5.44}, "method": "Learned potentials made this structure. NEP89 quenched the two films, and PET-MAD relaxed them, and then, with every mass set to 25 u, melted the middle of the stack at 5000 K, held it at 3200 K for 4.5 ps, cooled it to 1400 K in 9 ps and then to 100 K, and relaxed it. r²SCAN at 500 eV (PAW, Γ point, dipole correction) then relaxed it for up to 12 steps, towards 0.12 eV/Å. Atoms tagged 0 stayed where the potentials put them, and those tagged 2 moved as one body. The undoped stacks' and crystalline oxides' values were calculated beforehand in the DFT code, with the same PAW files. A threshold shift is the vacuum step of a blank, which is the same stack with a layer of HfO₂, less this stack's.", "check_against_measurements": "This method missed its check: for six elements, differences between mean shifts were 0.32 V off, where 0.25 was allowed and predicting no change gives 0.44. That supports a large change's direction, and not its size. The other quantities are unchecked. Measured with Al alone, in other stacks: +40 mV for each 10¹⁴/cm² (Suarez-Segovia et al., IEEE Electron Device Letters), and +0.12 V for 0.56 nm of its oxide (Zheng et al., IEEE Transactions on Electron Devices, 2022). No measured shift was compared for Ga.", "limits": "There is no silicon channel, gate metal or fixed charge, and the layer was put at the interface by hand. The potentials have no explicit long-range electrostatics. PET-MAD's energies favour large dipoles more than r²SCAN's do, so it probably exaggerates differences between layers. The slab's free faces can set its gap. The melt's height is fixed by an assumed volume for each oxide, which the added thickness mostly repeats.", "note": "This is one small glass. Its step scatters from glass to glass by 0.6 to 1.2 V, depending on the layer, so only the mean of many is a prediction. A state's shares are as the DFT code divides it among the atoms, and another division would give other shares.", "zero_of_the_shifts": "The blank only adds HfO₂ to HfO₂, which should shift nothing, yet its vacuum step lies 0.26 ± 0.05 V from that of the stack with no layer, for an unknown cause. So the zero of these shifts is unsure by about that much, and those from the blank were mostly more negative than the measured ones.", "threshold_shift_of_all_cells_V": {"mean": 0.098, "standard_error": 0.073, "cells": 128, "mean_from_the_stack_with_no_layer": 0.363}, "r2SCAN": {"vacuum_step_hafnia_less_silica_eV": -2.648, "slab_gap_eV": 3.306, "highest_filled_state_shares": {"Si": 0.04, "O": 0.95, "Hf": 0.0, "Ga": 0.01, "Al": 0.0}, "lowest_empty_state_shares": {"Si": 0.01, "O": 0.49, "Hf": 0.09, "Ga": 0.39, "Al": 0.02}, "threshold_shift_V": 1.104, "largest_force_left_eV_per_angstrom": 0.089, "dopants": {"Al": {"effective_coordination_number": 3.91, "oxygen_bond_angstrom": 1.76, "share_of_its_oxygens_on_Si": 0.0, "share_of_its_oxygens_on_Hf": 1.0}, "Ga": {"effective_coordination_number": 4.08, "oxygen_bond_angstrom": 1.864, "share_of_its_oxygens_on_Si": 0.18, "share_of_its_oxygens_on_Hf": 0.82}}, "Si_O_Si_bridges": 44, "oxygens_on_one_Si": 8, "O_O_bonds": 0}, "structure_from_the_learned_potentials": {"cell_angstrom": [10.5, 10.5, 28.0], "elements": "Si O Si Si Si O O O O Si O O Si O O O O O Si O O Si O O Si Si O Si O Si O O O O Si O O Si O Si O O O Si Si O Si Si Si O Si O O O Si O O O O O O O O Si O O O O O Si O O Hf O Hf O O O O O O Hf O O O Hf Hf O Hf O O Hf Hf Hf O O Hf O Hf O O Hf Hf Hf O Hf O O O Hf O O Hf Hf Hf O O O O O O Hf O O Hf O O O O O O O O O O Hf O O Hf Hf O O O O Ga Al O O Ga O Ga O Ga O Ga O O O O O Ga O Al O", "tags": "00001001110001000001110011011001110110111000011011000011100110111100100022121212221221212222211121112112212222112212212112211122222111111211111111111111111111111111", "positions_angstrom": [[8.664, 9.329, 6.001], [10.185, 8.838, 5.94], [7.684, 6.596, 5.854], [7.259, 2.282, 8.28], [6.557, 9.166, 10.67], [2.057, 10.131, 5.922], [5.978, 1.662, 7.486], [2.554, 4.414, 11.376], [4.149, 6.288, 12.311], [2.734, 2.34, 8.878], [9.453, 3.037, 5.007], [3.985, 9.291, 7.397], [4.941, 5.082, 6.027], [9.937, 10.209, 9.542], [10.035, 4.465, 7.256], [1.264, 8.725, 7.986], [8.048, 9.364, 7.521], [1.68, 3.224, 8.053], [7.469, 8.053, 8.32], [4.039, 0.826, 11.6], [3.803, 7.682, 9.908], [2.478, 0.641, 11.225], [6.226, 5.941, 5.511], [8.746, 0.332, 5.39], [5.208, 4.297, 8.926], [4.132, 4.796, 11.647], [8.416, 2.32, 7.164], [8.831, 0.536, 10.44], [4.133, 3.106, 9.027], [5.539, 1.998, 5.94], [4.389, 0.881, 5.67], [0.75, 6.094, 12.143], [0.405, 8.063, 10.553], [7.914, 1.474, 9.499], [3.386, 0.126, 6.711], [2.084, 1.955, 10.303], [0.62, 5.086, 9.67], [2.026, 5.938, 5.874], [7.637, 10.239, 11.301], [4.182, 7.749, 11.557], [6.725, 3.713, 8.823], [6.88, 1.986, 5.017], [7.811, 8.13, 5.252], [4.512, 8.522, 8.698], [0.859, 4.606, 8.17], [9.686, 1.324, 11.547], [9.715, 2.612, 12.566], [1.22, 8.806, 6.364], [0.982, 4.796, 11.22], [4.991, 5.105, 10.29], [9.922, 4.499, 5.627], [8.8, 5.603, 5.232], [1.813, 5.718, 7.475], [5.887, 7.891, 8.18], [0.077, 7.544, 12.05], [10.316, 3.786, 11.659], [5.712, 8.327, 11.778], [4.932, 5.23, 7.63], [3.539, 5.602, 5.409], [2.079, 9.972, 10.151], [1.67, 0.548, 12.627], [0.9, 5.006, 5.111], [5.392, 9.694, 9.649], [0.785, 9.25, 9.508], [7.674, 8.196, 9.898], [8.773, 7.814, 15.85], [4.967, 3.49, 5.716], [1.839, 7.519, 5.621], [9.007, 7.7, 12.465], [8.409, 1.913, 5.593], [7.998, 6.759, 7.468], [3.024, 1.074, 7.955], [6.277, 5.31, 21.467], [7.389, 3.561, 21.177], [9.937, 6.949, 18.91], [10.11, 0.058, 20.979], [8.995, 2.093, 18.564], [7.719, 1.812, 22.991], [3.053, 8.593, 12.315], [4.91, 1.808, 22.943], [10.109, 3.554, 20.975], [3.613, 0.058, 22.566], [7.658, 1.633, 16.184], [2.14, 0.057, 21.174], [7.39, 0.063, 21.177], [7.287, 8.599, 16.934], [1.025, 1.808, 21.456], [3.055, 10.114, 18.032], [1.027, 8.808, 21.459], [2.468, 8.809, 22.988], [2.468, 1.81, 22.982], [8.865, 3.558, 22.564], [1.027, 5.307, 21.457], [4.848, 3.462, 18.618], [5.958, 5.384, 19.4], [8.266, 9.826, 18.107], [6.278, 8.812, 21.465], [0.165, 2.561, 13.874], [4.66, 6.955, 18.875], [6.791, 3.84, 17.604], [4.861, 0.061, 20.983], [1.717, 8.845, 17.123], [10.388, 3.615, 18.8], [8.864, 0.06, 22.566], [7.721, 5.309, 22.993], [9.869, 0.167, 18.841], [10.162, 1.809, 22.935], [4.911, 5.309, 22.942], [2.139, 7.058, 21.175], [6.274, 1.811, 21.466], [4.473, 8.306, 14.592], [0.899, 1.798, 19.292], [3.613, 7.057, 22.567], [3.611, 3.558, 22.566], [4.905, 0.098, 18.678], [10.108, 7.057, 20.975], [4.911, 8.808, 22.938], [0.924, 5.455, 19.337], [2.468, 5.308, 22.988], [8.987, 5.029, 18.952], [7.243, 9.494, 14.781], [8.867, 7.058, 22.567], [7.721, 8.814, 22.992], [6.245, 1.688, 19.058], [7.791, 1.135, 14.388], [7.97, 7.159, 18.246], [4.86, 7.058, 20.982], [10.163, 5.306, 22.932], [4.86, 3.558, 20.983], [2.14, 3.56, 21.17], [10.163, 8.803, 22.935], [3.606, 5.065, 18.461], [0.631, 8.286, 13.453], [0.489, 7.126, 17.262], [2.049, 2.086, 16.332], [9.138, 8.711, 14.181], [2.906, 7.503, 18.218], [7.389, 7.062, 21.182], [1.366, 1.147, 14.481], [2.013, 5.681, 17.267], [0.423, 8.812, 19.272], [3.663, 1.837, 19.046], [9.614, 0.141, 14.37], [5.663, 8.764, 19.248], [2.458, 8.465, 14.03], [7.442, 2.22, 17.768], [2.035, 9.794, 15.273], [5.698, 0.934, 13.992], [4.494, 1.955, 12.928], [3.377, 4.965, 15.738], [7.376, 5.413, 18.216], [3.162, 2.238, 14.191], [4.243, 6.736, 15.609], [0.559, 0.05, 17.298], [5.388, 9.856, 14.923], [5.612, 9.98, 16.823], [4.641, 2.75, 16.819], [5.563, 6.976, 16.962], [0.758, 4.173, 17.14], [4.866, 3.685, 12.534], [2.189, 1.311, 17.973], [2.429, 7.286, 15.705], [3.399, 3.129, 15.699], [8.206, 2.645, 13.174]]}, "structure_after_r2SCAN": {"cell_angstrom": [10.5, 10.5, 28.0], "elements": "Si O Si Si Si O O O O Si O O Si O O O O O Si O O Si O O Si Si O Si O Si O O O O Si O O Si O Si O O O Si Si O Si Si Si O Si O O O Si O O O O O O O O Si O O O O O Si O O Hf O Hf O O O O O O Hf O O O Hf Hf O Hf O O Hf Hf Hf O O Hf O Hf O O Hf Hf Hf O Hf O O O Hf O O Hf Hf Hf O O O O O O Hf O O Hf O O O O O O O O O O Hf O O Hf Hf O O O O Ga Al O O Ga O Ga O Ga O Ga O O O O O Ga O Al O", "tags": "00001001110001000001110011011001110110111000011011000011100110111100100022121212221221212222211121112112212222112212212112211122222111111211111111111111111111111111", "positions_angstrom": [[8.664, 9.329, 6.001], [10.185, 8.838, 5.94], [7.684, 6.596, 5.854], [7.259, 2.282, 8.28], [6.537, 9.157, 10.665], [2.057, 10.131, 5.922], [5.978, 1.662, 7.486], [2.558, 4.414, 11.32], [4.111, 6.296, 12.301], [2.737, 2.344, 8.869], [9.453, 3.037, 5.007], [3.985, 9.291, 7.397], [4.941, 5.082, 6.027], [9.89, 10.17, 9.535], [10.035, 4.465, 7.256], [1.264, 8.725, 7.986], [8.048, 9.364, 7.521], [1.68, 3.224, 8.053], [7.469, 8.053, 8.32], [3.974, 0.782, 11.517], [3.786, 7.66, 9.872], [2.406, 0.63, 11.166], [6.226, 5.941, 5.511], [8.746, 0.332, 5.39], [5.213, 4.299, 8.92], [4.123, 4.821, 11.599], [8.416, 2.32, 7.164], [8.8, 0.511, 10.42], [4.138, 3.106, 9.058], [5.539, 1.998, 5.94], [4.389, 0.881, 5.67], [0.78, 6.089, 12.138], [0.371, 8.008, 10.487], [7.856, 1.422, 9.491], [3.386, 0.126, 6.711], [2.039, 1.962, 10.274], [0.612, 5.122, 9.653], [2.026, 5.938, 5.874], [7.622, 10.221, 11.342], [4.145, 7.742, 11.512], [6.731, 3.71, 8.836], [6.88, 1.986, 5.017], [7.811, 8.13, 5.252], [4.512, 8.522, 8.698], [0.859, 4.606, 8.17], [9.659, 1.344, 11.482], [9.644, 2.65, 12.471], [1.22, 8.806, 6.364], [0.988, 4.806, 11.187], [5.004, 5.144, 10.267], [9.922, 4.499, 5.627], [8.8, 5.603, 5.232], [1.813, 5.718, 7.475], [5.887, 7.891, 8.18], [0.029, 7.496, 11.977], [10.308, 3.804, 11.595], [5.677, 8.312, 11.757], [4.932, 5.23, 7.63], [3.539, 5.602, 5.409], [2.021, 9.966, 10.104], [1.581, 0.537, 12.554], [0.9, 5.006, 5.111], [5.377, 9.695, 9.652], [0.742, 9.222, 9.479], [7.664, 8.211, 9.899], [8.664, 7.846, 15.676], [4.967, 3.49, 5.716], [1.839, 7.519, 5.621], [8.951, 7.564, 12.346], [8.409, 1.913, 5.593], [7.998, 6.759, 7.468], [3.024, 1.074, 7.955], [6.221, 5.439, 21.184], [7.333, 3.689, 20.893], [9.856, 7.071, 18.627], [10.054, 0.187, 20.696], [8.945, 2.216, 18.264], [7.663, 1.94, 22.707], [2.97, 8.59, 12.181], [4.854, 1.937, 22.659], [10.053, 3.682, 20.692], [3.557, 0.186, 22.282], [7.574, 1.678, 15.946], [2.085, 0.186, 20.89], [7.334, 0.191, 20.894], [7.186, 8.696, 16.718], [0.969, 1.936, 21.173], [2.967, 10.234, 17.875], [0.971, 8.936, 21.175], [2.413, 8.938, 22.705], [2.412, 1.939, 22.698], [8.809, 3.687, 22.28], [0.971, 5.435, 21.174], [4.805, 3.593, 18.336], [5.912, 5.493, 19.123], [8.202, 9.938, 17.856], [6.222, 8.941, 21.182], [0.03, 2.585, 13.821], [4.61, 7.067, 18.603], [6.726, 3.955, 17.313], [4.805, 0.189, 20.699], [1.662, 8.946, 16.924], [10.323, 3.739, 18.502], [8.808, 0.189, 22.282], [7.665, 5.438, 22.71], [9.804, 0.291, 18.54], [10.107, 1.938, 22.652], [4.855, 5.438, 22.658], [2.083, 7.186, 20.892], [6.219, 1.94, 21.183], [4.416, 8.343, 14.381], [0.845, 1.928, 19.028], [3.557, 7.186, 22.284], [3.555, 3.686, 22.282], [4.846, 0.226, 18.425], [10.052, 7.186, 20.692], [4.855, 8.936, 22.655], [0.855, 5.581, 19.06], [2.412, 5.436, 22.704], [8.929, 5.148, 18.61], [7.129, 9.513, 14.599], [8.811, 7.187, 22.283], [7.665, 8.943, 22.709], [6.204, 1.814, 18.8], [7.705, 1.154, 14.158], [7.873, 7.29, 18.06], [4.804, 7.187, 20.699], [10.107, 5.435, 22.648], [4.804, 3.687, 20.7], [2.084, 3.688, 20.887], [10.107, 8.932, 22.651], [3.552, 5.182, 18.193], [0.527, 8.327, 13.345], [0.421, 7.245, 17.0], [1.992, 2.201, 16.146], [8.986, 8.701, 13.982], [2.852, 7.615, 17.993], [7.333, 7.19, 20.899], [1.256, 1.182, 14.383], [1.949, 5.794, 17.0], [0.376, 8.94, 18.989], [3.63, 1.98, 18.825], [9.5, 0.123, 14.191], [5.625, 8.883, 18.977], [2.356, 8.515, 13.867], [7.378, 2.338, 17.493], [2.071, 9.863, 15.112], [5.62, 0.971, 13.81], [4.412, 1.98, 12.774], [3.331, 5.038, 15.485], [7.306, 5.543, 17.894], [3.045, 2.281, 13.987], [4.196, 6.767, 15.33], [0.483, 0.167, 16.995], [5.282, 9.901, 14.704], [5.491, 10.068, 16.592], [4.575, 2.829, 16.565], [5.512, 7.038, 16.706], [0.695, 4.298, 16.856], [4.857, 3.704, 12.478], [2.164, 1.44, 17.77], [2.378, 7.341, 15.5], [3.328, 3.211, 15.451], [8.108, 2.698, 12.994]]}, "run_times": ["melt and quench of 2 cells with the learned potential PET-MAD, 64 runs (164 atoms): 2,758 to 4,999 s each on 4 vCPUs (AMD EPYC, Intel Xeon).", "r²SCAN relaxation, 128 runs (164 atoms): 114 to 558 s each on 16 vCPUs (AMD EPYC, Intel Xeon).", "HSE06 single point, 4 runs (164 atoms): 427 to 525 s each on 16 vCPUs (AMD EPYC)."]}